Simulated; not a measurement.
{"formula": "Ca2Cu4AuAs3", "space_group": "P-4m2", "property": "optical response and colour of a metal", "method": {"name": "r²SCAN", "program": "dft", "known_error": "In our tests on 21 metals, its reflectance near 633 nm missed the measured one by 4 percentage points in the median, but by 19 to 28 in copper, TiN and AuAl₂, and in an earlier test by 38 in VN."}, "notes": ["The spectrum is that of independent particles, without local fields or spin–orbit coupling. The free electrons' damping isn't calculated, but taken as 0.1 eV. The transitions between bands are smeared by 0.1 eV, and their lifetimes, which would smooth peaks and dips, are left out.", "A reflectance is a flat surface's at normal incidence, and the colour is that of its mirror reflection in daylight. They and ε are means over polarisations. The film is free-standing and has that mean ε, and the sunlight is AM1.5G. The sphere is far smaller than the wavelength, and a value for a range is a mean over photon energy. The dip is the lowest clear local minimum from 390 to 750 nm, and its place is only rough.", "r²SCAN puts the filled d bands of Cu too high, so any transitions from them begin too low, in a true metal by some tenths of an eV.", "The lowest plasmon is taken as the first energy at which ε₁ rises through zero with an ε₂ under 2, or under 5 if that zero is sharp. The strongest peak of energy loss can lie far higher. Over 8 eV ε₁ often grazes zero, so the plasmon can be many eV wide, and another zero could have counted. Its energy hasn't been tested against measurement."], "structure": {"cell": {"a": 4.134, "c": 10.348}, "sites": [["Ca", "2g", 0, 0.5, 0.2434], ["Cu", "1a", 0, 0, 0], ["Cu", "1b", 0.5, 0.5, 0], ["Cu", "2g", 0, 0.5, 0.6417], ["Au", "1c", 0.5, 0.5, 0.5], ["As", "1d", 0, 0, 0.5], ["As", "2g", 0, 0.5, 0.8661]], "relaxed_in": "r²SCAN", "starting_structure": "a calculated one from the Alexandria database"}, "values": {"unscreened_plasma_energy_of_free_electrons_eV": 3.76, "least_unscreened_plasma_energy_over_polarisations_eV": 2.35, "polarisation_of_plasmon_and_onset": "across c", "lowest_plasmon_eV": 14.21, "interband_onset_eV": null, "reflectance_percent": {"450 nm": 39, "550 nm": 44, "633 nm": 51, "650 nm": 52}, "permittivity_at_633_nm": {"ε1": -1.7, "ε2": 15}, "dip_in_reflectance": {"wavelength_nm": 500, "reflectance_percent": 37}, "interband_ε2": {"0.5 eV": 35, "0.75 eV": 21, "1 eV": 16, "1.25 eV": 19, "1.5 eV": 18, "2 eV": 14, "3 eV": 12, "5 eV": 6.8}, "plasmonic_quality_−ε1/ε2_at_633_nm": 0.11, "colour_CIELAB": {"L*": 72, "a*": 6, "b*": 6, "C*": 9}, "sunlight_absorbed_by_an_opaque_piece_percent": 49, "daylight_through_a_10_nm_film_percent": 37, "width_of_hyperbolic_range_eV": 0.28, "absorption_of_a_small_sphere_in_water_um2_per_um3": {"400 to 700 nm": 18, "700 to 1350 nm": 7.3}, "mean_interband_ε2_from_800_to_2500_nm": 20}, "ground_state": {"method": "r²SCAN", "program": "dft", "energy_above_hull_meV_per_atom": 48, "magnetic_order": "none"}, "notes_on_the_results": {"notes": ["The free electrons' plasma energy is 3.76 eV (4.3 across c and 2.3 along c). The plasmon is given for light polarised across c, where the crystal conducts best. That polarisation's ε₁ first rises through zero at 1.35 eV, but with an ε₂ of 12 that is too damped to count as a plasmon. The lowest zero that is sharp, or has little loss, is the plasmon at 14.21 eV.", "Up to 8 eV, the mean ε₂ of the transitions between bands has local peaks of 13 at 3.4 eV and 7.0 at 6.8 eV. For light polarised across c, the ε₂ of the transitions between bands is already over 1 at 0.3 eV, the lowest energy that is looked at, so no onset is given. A clear window, in which it stays under 1 just above the plasmon, is looked for only where the plasmon lies under 5 eV.", "At 633 nm, depending on the polarisation, it reflects 49% across c and 56% along c, a contrast of 7 points.", "Between 0.5 and 5 eV, a small sphere of it in water absorbs with its most prominent peak at 2.36 eV, where its cross-section for each volume is 22 μm² per μm³ and ε is 0.88 + 9.4i for the polarisation that absorbs most. By 5 eV that cross-section has risen further, to 66. The sphere's plasmon needs ε₁ near −3.5 and a small ε₂.", "From 0.69 eV to 0.97 eV the crystal is hyperbolic: ε₁ is negative for one polarisation and positive for another, and in both larger in size than ε₂. The loss matters least at 0.84 eV, where ε is −26 + 21i across c and 23 + 18i along c. Its lower end is set by the positive ε₁, and just beyond it ε is 15 + 16i along c. Its upper end is set by the negative ε₁, and just beyond it ε is −14 + 15i across c."]}, "run_times": {"this_property": ["r²SCAN single point with independent-particle optics (10 atoms, 384 k-points, 192-point k-mesh for the optics, 145 bands, k·p interpolation between the k-points): 2.7 min on 4 vCPUs (Intel Xeon)."]}}